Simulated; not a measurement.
{"formula": "K3SnF7", "space_group": "Cm", "property": "relaxed structure and formation energy", "method": {"name": "r²SCAN", "program": "dft", "known_error": "On oxides and halides in our tests, it missed measured formation enthalpies by 0.07 eV per atom and volumes by 1% on average. Its competing phases and elements may have used any of our builds. Put on one zero, their energies agreed within 0.13 meV per atom in nine of ten, but about one magnetic run in fifty ended in another state."}, "notes": ["A learned potential took the relaxation's first steps, and DFT finished it. No distortion of lower symmetry was looked for, except any that an order of spins or orbitals brings, so the crystal may be unstable against one.", "The values with spin–orbit coupling rest on a further run, with no atom moved. All the others leave it out.", "The hull is built from a list of measured and predicted phases of these elements, in the same method. Most of those were relaxed by a learned potential and then loosely by DFT, which in a few left the potential's cell as it was.", "A label such as K1 counts that element's sites, in the structure's order.", "The formation energy is relative to bcc K, grey Sn and F₂ molecules.", "The gap of a halide in r²SCAN is typically 25 to 35% too narrow, by our tests."], "values": {"formation_energy_eV_per_atom": -2.945, "energy_above_hull_meV_per_atom": 33, "cohesive_energy_eV_per_atom": 4.03, "band_gap_eV": 5.18, "gap_is_direct": false, "least_direct_gap_eV": 5.31, "density_g_per_cm3": 3.27, "volume_Å3_per_atom": 17.02, "magnetic_order": "none", "formation_energy_with_spin_orbit_eV_per_atom": -2.942, "band_gap_with_spin_orbit_eV": 5.19, "least_direct_gap_with_spin_orbit_eV": 5.31, "dimensions_of_bonding": 3, "is_polar": true, "nearest_neighbours_Å": {"Sn–F": 1.99, "K–F": 2.53}, "neighbours": {"K1": "7 F (5 at 2.53 to 2.71 and 2 at 3.12 Å)", "K2": "7 F at 2.61 to 2.92 Å", "Sn": "7 F at 1.99 to 2.12 Å [SnF₇ pentagonal bipyramid]", "F1, F3 and F5": "1 Sn at 1.99 to 2.12 Å and 3 K at 2.59 to 2.73 Å", "F2": "1 Sn at 1.99 Å and 3 K (1 at 2.53 and 2 at 2.92 Å)", "F4": "1 Sn at 2.05 Å and 3 K (1 at 2.61, 1 at 2.70 and 1 at 3.12 Å)"}, "shortest_distances_of_other_pairs_Å": {"K–K": 3.61, "K–Sn": 3.74}, "lowest_mixture_of_other_formulas": [{"formula": "K2SnF6", "space_group": "P-3m1", "share_of_atoms": 0.818, "formation_energy_eV_per_atom": -2.989, "structure_is_from": "the Materials Project"}, {"formula": "KF", "space_group": "Fm-3m", "share_of_atoms": 0.182, "formation_energy_eV_per_atom": -2.929, "structure_is_from": "the Materials Project"}], "energy_above_that_mixture_meV_per_atom": 33}, "structure": {"cell": {"a": 8.613, "b": 8.335, "c": 6.543, "beta": 127.16}, "sites": [["K", "2a", 0, 0, 0], ["K", "4b", -0.0008, 0.2644, 0.4373], ["Sn", "2a", 0.4576, 0, 0.8881], ["F", "2a", 0.1892, 0, 0.5147], ["F", "2a", 0.3042, 0, 0.0237], ["F", "2a", 0.623, 0, 0.7691], ["F", "4b", 0.147, 0.3503, 0.1877], ["F", "4b", 0.3884, 0.2312, 0.7496]], "relaxed_in": "r²SCAN", "before_relaxation": {"source": "a calculated one from the Alexandria database", "space_group": "Cm", "cell": {"a": 8.765, "b": 8.531, "c": 6.657, "beta": 127.4}, "sites": [["K", "2a", 0, 0, 0], ["K", "4b", 0.0019, 0.2636, 0.4467], ["Sn", "2a", 0.46, 0, 0.8979], ["F", "2a", 0.1876, 0, 0.5252], ["F", "2a", 0.3072, 0, 0.0344], ["F", "2a", 0.6237, 0, 0.7761], ["F", "4b", 0.1501, 0.3513, 0.198], ["F", "4b", 0.3913, 0.2298, 0.7581]]}}, "notes_on_the_results": {"notes": ["Another structure of this formula, one built by analogy with a form of K₃SiF₇, in space group P4/mbm, lies 3 meV per atom below the crystal, which counts as a tie, and its volume is about 2% smaller.", "No moments survive from a start with parallel spins.", "The band gap is indirect, from the zone-boundary point k = (0, 1, 0) to Γ. The least direct gap lies at Γ. Here k is in the reciprocal axes of the conventional cell."]}, "run_times": {"relaxation_and_ground_state": ["The learned potential PET-MAD, first guess at the structure, which DFT may not use (11 atoms): 10 s on 4 vCPUs (AMD EPYC).", "r²SCAN single point, 3 runs (11 atoms): from 7 s (32 k-points) to 37 s (245 k-points) on 4 vCPUs (Intel Xeon), summing to 66 s.", "r²SCAN relaxation (11 atoms, 60 k-points, 5 steps): 23 s on 4 vCPUs (Intel Xeon).", "r²SCAN single point with band energies (11 atoms, 60 k-points, bands at 117 k-points): 14 s on 16 vCPUs (Intel Xeon).", "r²SCAN single point with band energies (11 atoms, 60 k-points, bands at 25 k-points): 20 s on 4 vCPUs (Intel Xeon).", "r²SCAN+SOC single point with band energies (11 atoms, 32 k-points, bands at 11 k-points): 29 s on 16 vCPUs (Intel Xeon).", "Together these used 19 vCPU-minutes."]}}